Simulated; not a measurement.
{"formula": "CrBr3", "space_group": "R-3", "property": "the optical frequencies, with the atoms that move in each", "method": {"name": "lattice dynamics at Γ, starting from the crystal as relaxed in r²SCAN0", "program": "our DFT code", "run_in": "r²SCAN0", "as_run": ["Our DFT code calculated the vibrations at Γ from displacements in r²SCAN0, for the relaxed crystal, in its magnetic order. The force constants come from a coarser k-mesh than usual, on which soft polar vibrations come out too soft."], "in_general": "The harmonic frequencies at the zone centre of the primitive cell are calculated in the ground state's own method and magnetic order, for a metal or an insulator. They leave out the longitudinal shift, anharmonicity and the rest of the zone, so they can't show that a crystal is stable. Against 15 or more crystals' measurements, r²SCAN's and HSE06's highest frequency was typically 2 or 3% off, more if soft. Our DFT code gives the force constants, or VASP the forces on displaced atoms, from which our own scripts take them. The scripts impose the crystal's symmetry and the acoustic sum rule, and find the modes.", "caveats": ["It is sometimes given in P3, a subgroup of this structure's R-3."]}, "notes": ["Our DFT code calculated the vibrations at Γ from displacements in r²SCAN0, for the relaxed crystal, in its magnetic order. The force constants come from a coarser k-mesh than usual, on which soft polar vibrations come out too soft."], "structure": {"cell": {"a": 6.371, "c": 19.252}, "sites": [["Cr", "6c", 0, 0, 0.1666], ["Br", "18f", -0.0221, 0.3115, 0.0924]], "relaxed_in": "r²SCAN0", "starting_structure": "a measured one from the Crystallography Open Database"}, "values": {"lowest_optical_vibration_at_Γ_in_cm⁻¹": 72, "highest_vibration_at_Γ_without_the_longitudinal_shift_in_cm⁻¹": 317}, "notes_on_the_results": {"notes": ["Optical vibrations at Γ in cm⁻¹, each with the element that has the largest share of its kinetic energy: 72 (×2, 100% Br), 82 (97% Br), 104 (100% Br), 111 (×2, 96% Br), 123 (78% Br), 144 (×2, 91% Br), 153 (×2, 95% Br), 159 (×2, 100% Br), 183 (100% Br), 186 (100% Br), 240 (78% Cr), 258 (×2, 78% Cr), 281 (×2, 86% Cr), 317 (80% Cr). In a polar crystal these are the transverse frequencies.", "Each element's frequency in cm⁻¹, if one of its atoms moved in every primitive cell, all in step, with the other atoms held, as a root mean square over sites and directions: Cr 250 and Br 139. The root mean square of all the frequencies at Γ, with the three acoustic ones as zero, is 174 cm⁻¹."]}, "run_times": {"this_calculation": ["Our DFT code, r²SCAN0 finite-difference Γ-point phonons with their ground state (8 atoms, 16 k-points, spin-polarised): 7.9 min on 16 vCPUs (AMD EPYC)."]}}